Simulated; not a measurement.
{"formula": "AgTaO3", "space_group": "R-3c", "property": "relaxed structure and ground state", "method": {"name": "vdW-DF-cx", "program": "VASP 6.6.1", "in_general": "The crystal is relaxed with density functional theory in VASP, a plane-wave PAW code, using vdW-DF-cx, a nonlocal van der Waals functional, with spin. DFT starts from a learned potential's guess (PET-MAD or PET-OMat) where that lies near the starting structure, and from the starting structure too where the guess goes far. A few collinear magnetic orders are tried wherever a moment survives, and the relaxation keeps the starting symmetry unless such an order lowers it. All this is at 0 K, for perfectly ordered crystals, without zero-point energy, spin–orbit coupling or a Hubbard U. VASP gives the energies, forces and stresses, and our own optimiser moves the atoms and the cell, with the stress corrected for the finite cutoff."}, "values": {"volume_Å3_per_atom": 12.05, "density_g_per_cm3": 9.28, "formation_energy_eV_per_atom": -2.071, "band_gap_eV": 1.83, "least_direct_gap_eV": 1.93, "magnetic_order": "none"}, "structure": {"cell": {"a": 5.5, "c": 13.801}, "sites": [["Ag", "6a", 0, 0, 0.25], ["Ta", "6b", 0, 0, 0], ["O", "18e", 0.4343, 0, 0.25]], "relaxed_in": "vdW-DF-cx", "starting_structure": "a measured one from the Crystallography Open Database", "before_relaxation": {"space_group": "R3c", "cell": {"a": 5.528, "c": 13.716}, "sites": [["Ag", "6a", 0, 0, 0], ["Ta", "6a", 0, 0, 0.2492], ["O", "18b", 0.0097, 0.4499, 0.4982]]}}, "measured": ["Measured at an unlisted temperature, in space group R3c: a = 5.528 Å and c = 13.716 Å (Zeitschrift für Kristallographie 177, 53, 1986; COD 8103400). The relaxed volume is 0.4% smaller. The relaxed crystal is more symmetric than the measured one: its cell's shape differs by strains of up to 0.8%, and its atoms are displaced by up to 0.08 Å."], "notes_on_the_results": {"notes": ["Relaxed AgTaO₃: space group R-3c, 10 atoms in the primitive cell, 12.05 Å³ per atom, 9.28 g/cm³", "The crystal began in space group R3c with 10 atoms in the primitive cell, and ended within 0.03 Å of this higher symmetry.", "Neighbours: Ag has 9 O (3 at 2.39 and 6 at 2.82 Å) [3 more O at 3.11 Å]. Ta has 6 O at 1.99 Å [TaO₆ octahedron]. O has 2 Ta at 1.99 Å (159° apart) and 3 Ag (1 at 2.39 and 2 at 2.82 Å). The shortest Ag–Ta distance is 3.38 Å, Ag–Ag 3.92 Å and Ta–Ta 3.92 Å.", "Formation energy: −2.071 eV per atom, from fcc Ag (space group Fm-3m), bcc Ta (space group Im-3m) and O₂ molecules.", "Magnetism: no moments survive from a start with parallel spins.", "Band gap (vdW-DF-cx): 1.83 eV, indirect, from a point near k = (0.5, 0, 0) to the zone-boundary point k = (0, 0.5, 1). The least direct gap is 1.93 eV, at the zone-boundary point k = (0, 0.5, 1). Here k is in the reciprocal axes of the conventional cell."]}, "run_times": {"this_calculation": ["VASP, vdW-DF-cx single point (10 atoms, 50 k-points, spin-polarised, light settings): 2.4 min on 16 vCPUs (Intel Xeon).", "The learned potential PET-OMat, finite-difference Hessian to precondition DFT's relaxation, 2 runs (10 atoms): 10 to 11 s each on 4 vCPUs (AMD EPYC).", "VASP, vdW-DF-cx relaxation, 2 runs (10 atoms): 3.6 min (196 k-points, 3 steps) and 4.5 min (50 k-points, 6 steps) on 16 vCPUs.", "VASP, vdW-DF-cx single point with band energies (10 atoms, 108 k-points, bands at 80 k-points): 4.3 min on 16 vCPUs (AMD EPYC).", "Together these used 4.0 vCPU-hours."]}}